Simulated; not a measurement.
{"formula": "CsV2P5O16", "space_group": "Pc", "property": "effective masses", "method": {"name": "r²SCAN+U without spin–orbit coupling or phonons, as the bare bands' conductivity masses, averaged over each edge's carriers at 300 K", "program": "The DFT code and BoltzTraP2 26.3.1"}, "notes": ["A carrier's mass is the harmonic mean over directions.", "The distance to the next band is the least at one k-point, among the states within 0.1 eV of the edge.", "A density-of-states mass is that of one band with both spins which would hold as many carriers.", "The moments are held in their order, which a real crystal may have lost at 300 K. Another order, even of nearly the same energy, can halve or double a heavy mass.", "Values are capped at 50 mₑ. A heavier mass is only rough, and the interpolation's noise can make it far too light.", "These masses can depend strongly on the U, and with the same U two codes differed by a quarter in one of our tests. Real carriers in such a crystal may hop as small polarons, which are left out.", "Coordinates of k are in the reciprocal axes of the conventional cell.", "The remaining notes are on the crystal's structure and ground state.", "In our tests on oxides, the gap in r²SCAN with a U missed measured ones by 0.5 eV on average, and was about as often too wide as too narrow.", "r²SCAN+U can choose the wrong magnetic order, or give one to a crystal that really has none."], "caution": "Some of these results are doubtful; see the notes after them.", "values": {"electron_mass_mₑ": 42, "electron_masses_by_direction_mₑ": {"along b": 26, "along a": 31, "normal to the ab plane": "over 50"}, "electron_density_of_states_mass_mₑ": 11, "effective_density_of_conduction_states_at_300_K_per_cm3": 9e+20, "conduction_bottom_at": "Γ", "distance_to_the_next_conduction_band_of_its_spin_eV": 0.0, "distance_to_the_conduction_bottom_of_the_other_spin_eV": 1.26, "hole_mass_mₑ": 13, "hole_masses_by_direction_mₑ": {"along c": 5.4, "along b": 27, "normal to the bc plane": "over 50"}, "hole_density_of_states_mass_mₑ": 7.9, "effective_density_of_valence_states_at_300_K_per_cm3": 5.6e+20, "valence_top_at": "zone-boundary point k = (0.5, 0.5, 0)", "distance_to_the_next_valence_band_of_its_spin_eV": 0.0, "distance_to_the_valence_top_of_the_other_spin_eV": 1.76}, "structure": {"cell": {"a": 7.564, "b": 9.461, "c": 10.293, "beta": 112.04}, "sites": [["Cs", "2a", -0.0011, 0.1964, -0.0003], ["V", "2a", 0.076, 0.3685, 0.6095], ["V", "2a", 0.6233, 0.1435, 0.2142], ["P", "2a", 0.3867, 0.1382, 0.6183], ["P", "2a", 0.4313, 0.2935, 0.8743], ["P", "2a", 0.4854, 0.4605, 0.2382], ["P", "2a", 0.7219, 0.127, 0.5488], ["P", "2a", 0.8752, 0.4188, 0.2718], ["O", "2a", 0.1907, 0.199, 0.5516], ["O", "2a", 0.2177, 0.2994, 0.8121], ["O", "2a", 0.315, 0.4785, 0.6241], ["O", "2a", 0.3901, 0.0188, 0.1431], ["O", "2a", 0.4837, 0.3071, 0.2705], ["O", "2a", 0.504, 0.2123, 0.7669], ["O", "2a", 0.5071, 0.1803, 0.5294], ["O", "2a", 0.5194, 0.4479, 0.8783], ["O", "2a", 0.5232, 0.2291, 0.0145], ["O", "2a", 0.668, 0.4962, 0.2038], ["O", "2a", 0.7024, 0.0699, 0.4053], ["O", "2a", 0.7711, 0.0117, 0.6585], ["O", "2a", 0.8449, 0.2603, 0.251], ["O", "2a", 0.8481, 0.2547, 0.596], ["O", "2a", 0.9534, 0.4604, 0.424], ["O", "2a", 0.986, 0.4708, 0.1873]], "relaxed_in": "r²SCAN+U (U = 1 eV on V)", "starting_structure": "a calculated one from the Materials Project"}, "ground_state": {"method": "r²SCAN+U", "program": "dft", "energy_above_hull_meV_per_atom": 0, "magnetic_order": "ferromagnetic", "kind_of_order_is_decided_in_this_method": false}, "notes_on_the_results": {"notes": ["Electrons, whose edge lies at Γ: 26.4 mₑ along b, 31.4 along a and 400 normal to the ab plane, with a harmonic mean of 41.6. Their density-of-states mass, that of one band with both spins which would hold as many carriers as all their valleys do, is 10.9 mₑ. At the edge's own wavevector, the next band of its spin lies 0.02 eV higher. Among the states within 0.1 eV of the edge, that vertical distance falls to zero. The other spin's edge lies about 1.26 eV higher.", "Holes, whose edge lies at the zone-boundary point k = (0.5, 0.5, 0): 5.43 mₑ along c, 27.1 along b and 130 normal to the bc plane, with a harmonic mean of 13.1. Their density-of-states mass, that of one band with both spins which would hold as many carriers as all their valleys do, is 7.88 mₑ. At the edge's own wavevector, the next band of its spin lies 0.10 eV lower. Among the states within 0.1 eV of the edge, that vertical distance falls to zero. The other spin's edge lies about 1.76 eV lower.", "The gap of these bands, 1.63 eV, is well under HSE06's, 3.30, but HSE06 can overstate the gaps of such compounds, so either may be the nearer.", "The remaining notes are on the crystal's structure and ground state.", "The magnetic order is undecided, since the lowest states are too close to rank with confidence.", "The gap depends on the order: in r²SCAN+U and on the same k-points, another state, with opposed spins and no net moment, has a gap that is 0.09 eV wider."], "on_the_method": {"known_error": "We have no test on magnets or on bands as narrow as its electrons' and holes', whose masses depend strongly on the functional and the U, and whose real carriers often hop as small polarons."}}, "run_times": {"this_property": ["r²SCAN+U single point with band energies, 5 runs (48 atoms, 72 k-points, spin-polarised): from 2.3 min (bands at 28 k-points) to 15 min (bands at 320 k-points) on 16 vCPUs (AMD EPYC), summing to 44 min.", "BoltzTraP2, band interpolation and Boltzmann transport (48 atoms, 12 bands, 335 irreducible k-points): 4 s on 4 vCPUs (AMD EPYC).", "Together these used 12 vCPU-hours."]}}